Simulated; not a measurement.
{"formula": "MgZnIn2F6", "space_group": "Fm-3m", "property": "refractive index and optical absorption", "method": {"name": "r²SCAN by independent particles, moved to HSE06's gap, without excitons, local fields, phonons or spin–orbit coupling", "program": "dft", "known_error": "In our tests on 54 crystals with direct gaps over 1.2 eV, it missed the refractive index measured below the gap by 3% on average, while Abbe numbers were about a quarter too high, and absorption near the edge was often only half the measured."}, "notes": ["The onsets share the error of HSE06's gap. In our tests on 31 oxides and halides of Zn, Cd, Ga, In, Ge, Sn or Sb, HSE06's gap was nearly always narrower than the measured one, by 0.55 eV on average.", "The remaining notes are on the crystal's structure and ground state.", "The gap of a halide in r²SCAN is typically 25 to 35% too narrow, by our tests."], "structure": {"cell": {"a": 8.188}, "sites": [["Mg", "4a", 0, 0, 0], ["Zn", "4b", 0.5, 0.5, 0.5], ["In", "8c", 0.25, 0.25, 0.25], ["F", "24e", 0.2475, 0, 0]], "relaxed_in": "r²SCAN", "starting_structure": "a calculated one from the Alexandria database"}, "values": {"refractive_index_at_long_wavelengths": 1.91, "electronic_permittivity": 3.64, "refractive_index_at_589_nm": 1.98, "abbe_number": 15, "onset_of_direct_absorption_at_1_per_μm_eV": 3.89, "onset_above_band_gap_eV": 0.28, "onset_of_direct_absorption_at_10_per_μm_eV": 3.98, "direct_absorption_at_589_nm_per_μm": 0, "efficiency_of_an_ideal_solar_cell_0.5_μm_thick_by_direct_absorption_percent": 0.1}, "ground_state": {"method": "r²SCAN", "program": "dft", "energy_above_hull_meV_per_atom": 83, "magnetic_order": "none"}, "notes_on_the_results": {"notes": ["Every transition is moved up by 0.59 eV, which makes the least direct gap 3.61 eV, as in HSE06. That is also its band gap.", "The transition across r²SCAN's least direct gap, at X, is forbidden or nearly so: its Kane energy 2|p|²/m is under 0.01 eV. The first transition at that point whose mean Kane energy is 1 eV or more lies 0.29 eV higher.", "Up to 11 eV, the mean ε₂, smoothed by 0.1 eV, has peaks of 5.5 at 5.2 eV and 5.3 at 7.4 eV."]}, "run_times": {"this_property": ["HSE06 single point (10 atoms, 4×4×4 k-mesh): 7 s on 16 vCPUs (AMD EPYC).", "r²SCAN single point with independent-particle optics (10 atoms, 5×5×5 k-mesh, 76 bands, k·p interpolation between the k-points): 18 s on 4 vCPUs (AMD EPYC).", "r²SCAN single point with independent-particle optics (10 atoms, 5×5×5 k-mesh, 1 k-point for the optics, 17 empty bands): 6 s on 4 vCPUs (AMD EPYC).", "Together these used 3.5 vCPU-minutes."]}}